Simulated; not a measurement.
{"film": "Ru", "face": "Ru(0001)", "precursor": "RuOF4", "co_reactants": ["B2H6"], "about": "A calculated cycle of thermal atomic layer deposition (ALD), in growth on one face of the film itself, so it says nothing of nucleation on another material. Its values are calculated, and use a measurement only where they say so. The precursor and the process may never have been tried, and volatility wasn't calculated. * marks an adsorbed species, (g) a gas and (s) a solid. Formulas show which atoms are joined, and no multiple bonds.", "caveat": "In rev-vdW-DF2's tests of this slab with Cl, CO and an adatom, a finer k-mesh than the energies' moved an energy of adsorption by up to 0.01 eV (0.5%), a wider cell (where the site was the same) by 0.01 eV (0.6%), and more held layers by 0.07 eV (3.3%), where the percentages are of those energies' mean size.", "series": ["Thermal ALD on Ru(0001) with B2H6, in which the metal's precursor changes", "Thermal ALD on Ru(0001) from RuOF4, in which the co-reactant changes", "Thermal ALD from RuOF4 and B2H6, in which the film or its face changes"], "conditions": "RuOF4 at 10 Pa for 2 s, then B2H6 at 100 Pa for 10 s, each followed by 5 s in vacuum. Single BH3 units are in equilibrium with larger molecules, which are taken to land as such units with no barrier.", "method": {"slab": "The slab was cut from the crystal at rev-vdW-DF2's lattice (a = 2.711, c = 4.276 Å), and is 6.4 Å thick, with its lowest 50% of atoms held.", "dft": "Plane-wave PAW DFT in our DFT code. Each adsorbed fragment and each step was calculated alone on a slab about 11 to 14 Å wide. Learned potentials proposed poses and paths, and rev-vdW-DF2 gave the structures and the adsorbates' harmonic vibrations. r²SCAN+rVV10, optB88-vdW and RPBE are single points on those. optB88-vdW is close kin to rev-vdW-DF2, so their agreement shows little. RPBE has no dispersion, and can leave a molecule unbound on those structures, which acts as a false barrier to its landing, so its kinetics means little for bulky precursors.", "network": "The steps were listed by rule: the loss of each ligand, the scissions of small fragments, chosen transfers of H and of ligands, and the ways to volatile products. A step outside that list may be faster. A metal complex or silane that any of our cycles doses is taken only in the pose in which it lands, even where a step makes it on the face. Some have a form that is lower by 0.2 to about 2 eV, so such a step can be far too slow.", "rates": "Harmonic transition-state theory, on the adsorbates' own modes less a saddle's lowest, with those under 50 cm⁻¹ raised to that, and ideal gases with their full entropy. There's no tunnelling, and equivalent paths count once. Diffusion and a molecule's landing in its adsorbed state are assumed to have no barrier. An atom joins or leaves a solid, with no barrier, as a bare adatom. On a flat face a lone one usually lies well above the solid, so the last ligand may leave more easily at a real step or island. A metal atom can also do so with one of the face's O, as at a kink, and in a further run with one halogen. Either can give etching, which may or may not be real. Where DFT's layers of a compound film's own elements, or of Al or Zn, gather into islands, atoms also pass straight between those and the solids, which can speed etching as well as growth, though a step's values are a lone adatom's. Other atoms first have to leave theirs.", "simulation": "Our own mean-field rate equations, with 15 sites a nm² and nothing fitted to measurements, ran from the clean face for up to 100 cycles. Residues can go on building up for thousands, so even a growth that isn't marked as still changing may later fall, or stop. By-products never return, one with a metal, Si or B but no C or H leaves no faster than its vapour pressure in that functional allows (where it isn't also a reactant, and the calculated solids and 100 Pa of O2 can make it up; RPBE's is often many powers of ten above the others', and can give false etching), and the face keeps its structure. In a cycle, residues stay on top and block the face, and a solid that their chemical potentials favour is only noted. The precursor was also run by itself, on the steps that all its cycles on this face share, and once more with its metal's carbides, nitrides, oxides and phosphides free to grow and one atomic layer of the film within reach. Any carbon of its own can also become graphite, with no barrier, in a third such run, and in no other. In those three its own O, and its N except on a nitride, are crowded as its other fragments are. No other solid has a surface of its own, so the model can miss the growth of an oxide that ends a real window. The cycles ended sooner only where they repeated exactly, or were very slow to integrate. Any others are marked as still changing if their deposit varied by over 5% plus 0.005 atoms a nm² in the last 30, unless they swing. A swing's mean can depend on the time steps. Si or B that nothing takes up stays adsorbed, so its dose limits itself by assumption. Bare foreign adatoms that are under 1e-20 a site name no solid, unless the face also holds islands of them, or bare carbon chains. A gas whose solids weren't calculated is assumed to have another halide's vapour pressure: RuF3 takes RhF3's, RuF4 takes RhF4's, RuOF3 takes MoOF3's, RuOF2 takes MoOF2's and RuOF takes MoOF's. In rev-vdW-DF2 at 300 °C, 37 pairs of one metal's like chlorides, bromides and iodides, of which at least one was under 100 Pa, differed by a mean 0.8 powers of ten (6% of the free energy of vaporisation), and Mo's and Rh's fluorides by up to 4.", "crowding": "A fragment's binding weakens as in DFT's layers of it, or of one with the same two or more atoms other than H, and steeply beyond the densest, which a small cell can make too sharp for a large ligand. Any other, and NH3, is raised by the layer's spreading pressure times its van der Waals footprint, and if it's volatile by at most its binding. Any attraction in DFT's layers is left out, unless single atoms gather into islands. A gas with a calculated vapour pressure counts as volatile above 1e-4 Pa, a sharp switch that can itself start or stop the growth. Only this cycle's own layers lend their curves, so another cycle on this face may crowd the same fragment differently. A molecule that may lie on top of the layer takes almost no room, so one that evaporates slowly can pile up past a layer. A metal complex's saddle is raised as its reactants are, and any other by the mean of its two sides. There are no hydrogen bonds between unlike species, so NH3 and H2O are hindered too much. In 5678 of our rev-vdW-DF2 calculations of a fragment or a saddle in a layer of another, made after this rule was chosen, the mean rise was 0.52 eV, and 0.80 eV by this rule, whose mean error was 0.50 eV (77% of the rises' mean size). 40% of those layers were of O, CO, Cl or F, and 75% on pure metals. A full layer can jam, since a step's products need their whole size in it, which can give a false lack of growth. Growth can be very sensitive to those sizes: making one residue 7% smaller cut one cycle's a hundredfold, and giving fragments that differ only in H their own sizes, in place of one, moved some onsets by over 200 K, in several functionals alike. The model also assumes that H crowds only H, that bare metal atoms crowd only each other, that a co-reactant's own O, N, halogen, Si, B, Al or Zn species crowd only each other (but for O beside a halide or oxide precursor), and that all the rest crowd each other. In DFT's layers those groups do crowd each other. The assumption stands in for a real layer's defects and for reactions on top of it, so the groups' amounts can add up to more than a real face holds. One further run has a single group. B with one or two H or halogens and no layer of its own is assumed to be crowded as B is, since by its footprint a full layer of B could never leave."}, "checks_against_measurements": ["This model missed our pass mark against published processes (70% of each outcome right, and temperatures within 50 K, better than guessing their median and 75% in order). So did an earlier version, whose cases guided its changes. It ran at its own doses, on flat faces, and is fitted to no case, but wasn't built blind to any. Growth counted, self-limited or not, at any temperature that the paper tried, unless one foreign solid stayed favoured. The figures are rev-vdW-DF2's. Its new cases are too few for a pass. Of 6 processes that grew the metal, it grew it in 3, but all of those are just old cases with one more dose. In 6 that grew an oxide or a nitride, it grew no metal, but nothing else either. For 7 precursors, its temperatures of decomposition were a mean 219 K from the published ones (42% of the absolute temperature; +162 K with its sign), or 120 K (23%; +40 K) if their carbon can become graphite, against 85 K for guessing their median. Many of the published ones are only upper bounds, and one is disputed. On the old cases, which are no test of the changes, it grew the metal in 19 of the 24 that did (RPBE in 4, and rev-vdW-DF2 in 2 if every adsorbate crowds every other), and wrongly in 3 of the 11 that didn't. It was off by 78 K (16%; +58 K) in 18 lowest reported temperatures of growth, against 47 K for guessing, and by 267 K (50%; +255 K) in 8 of decomposition, or 126 K (24%; +37 K) with graphite, against 86 K. Temperatures outside 50 to 650 °C count as those ends, and without graphite 9 of the 15 precursors didn't decompose below 650 °C. Most of the processes that grew the metal burn the ligands of Ru, Rh or Ir, and none confirms the model's growth from a chloride, or of a silicide or an aluminide.", "Against the tabulated enthalpies of 26 whole reactions of 12 precursors (halides, carbonyls and RuO₄), for each molecule of precursor, the mean absolute error was 1.57 eV (47% of the mean size) in rev-vdW-DF2, 1.59 (47%) in r²SCAN+rVV10, 1.94 (57%) in optB88-vdW and 1.76 (52%) in RPBE. Every one was too far uphill in every method, so the methods' spread doesn't show this error. VASP repeated three of them in all but RPBE, and was a further 0.05 to 0.36 eV uphill (2% to 13% of the error). In rev-vdW-DF2, 93 differences between them of over 0.3 eV (5.1 on average) were 15% off, and 95% had the right sign. So rev-vdW-DF2 missed our pass mark (0.5 eV and 15%). For 3 that burn two precursors' ligands, the mean absolute error was 5.53 eV (8.9% of the mean size) in rev-vdW-DF2, 4.46 (7.1%) in r²SCAN+rVV10, 5.67 (9.1%) in optB88-vdW and 4.88 (7.8%) in RPBE. So rev-vdW-DF2 missed our pass mark (the same).", "Against 15 barriers of small molecules on Ru, Rh, Ir and NiAl, derived from measurements (three are those of functionals that match molecular beams, one of them RPBE), the mean absolute error was 0.41 eV (46% of the mean size) in rev-vdW-DF2, 0.50 (55%) in r²SCAN+rVV10, 0.35 (39%) in optB88-vdW and 0.16 (18%) in RPBE. On average rev-vdW-DF2 put the 7 from the gas 0.56 eV (77%) too low, the 5 splittings on the surface 0.29 eV (31%) too low and the 3 recombinations 0.28 eV (22%) too high. In rev-vdW-DF2, 29 differences between them of over 0.2 eV (0.87 on average) were 58% off, and 86% had the right sign. So rev-vdW-DF2 missed our pass mark (0.2 eV and 25%, with differences under 50% off and 85% right in sign). RPBE met it. Trends between faces are barely tested. No measured case had a halogen, a precursor or a large ligand, or was on Mo or a silicide.", "Against 9 binding energies of H, O and small molecules on Ru, Rh and Ir, derived from measurements, the mean absolute error was 0.33 eV (29% of the mean size) in rev-vdW-DF2, 0.49 (43%) in r²SCAN+rVV10, 0.33 (29%) in optB88-vdW and 0.29 (25%) in RPBE. In rev-vdW-DF2, all of them were too strong. RPBE's error is mostly that of NH₃ and two alkanes, which it binds too weakly or not at all. In rev-vdW-DF2, 7 differences between them of over 0.2 eV (0.61 on average) were 25% off, and 100% had the right sign. So rev-vdW-DF2 missed our pass mark (0.2 eV and 25%, with differences under 50% off and 85% right in sign). Trends between faces are barely tested. No measured case had a halogen, a precursor or a large ligand, or was on Mo or a compound."], "this_network": {"fragments": 38, "steps": {"with a saddle": 51, "with no saddle on their lowest proposed path": 1, "dropped, since a fragment of theirs falls apart by itself": 3, "left out for want of a value": 1}, "layers": 6, "left_out": ["RuOF4* + H* → RuOF3* + HF*"]}, "how_steps_are_given": "Each functional's list is the reaction energy and the barrier (electronic, in eV), and log10 of the rate constant per second at 200, 300 and 400 °C. All are for the bare face, and count from reactants that lie apart, so crowding changes them. A rate is the constant times each reactant's coverage, and a landing's is for one site at its dose's pressure. The bonds and the prefactor are rev-vdW-DF2's, and the prefactor goes with the electronic barrier at 300 °C. The lists of fastest steps rank only scissions, chosen transfers and desorption, and not additions or most other reverse steps, which may be faster.", "cycle": {"simulation": "rev-vdW-DF2's at 375 °C", "outcome": "self-limited growth, with solid RuO2 favoured", "its last cycle's balance for each Ru atom, to two figures, without traces but with side reactions, which an endless supply of gas can make huge": "15 RuOF4(g) + 0.15 B2H6(g) + 5.1 BH3(g) → Ru(s) + 2.1 RuF4(g) + 11 RuOF3(g) + 0.29 RuO4(g) + 5.4 BF3(g) + 5.8 H2(g) + 2.2 H2O(g) + 0.2 HF(g)", "doubt": "For its gases to leave at 375 °C, the model's crowding has to weaken their binding: RuOF3's by at least 1.9 eV, RuF4's by at least 1.5 eV and RuO4's by at least 2.5 eV. On a real face they may stay, or react in another way.", "route": "One closed route along that cycle's net flows, for one unit of Ru. Others run beside it, so its net reaction needn't be the balance.", "net": {"reaction": "RuOF4(g) + 4/3 BH3(g) → Ru(s) + 4/3 BF3(g) + H2(g) + H2O(g)", "electronic energy, and free energy at 200, 300 and 400 °C with each gas at 1 bar, in eV": {"rev-vdW-DF2": [-10.26, -10.65, -10.76, -10.86], "r²SCAN+rVV10": [-10.6, -11.0, -11.1, -11.2], "optB88-vdW": [-10.0, -10.4, -10.5, -10.6], "RPBE": [-9.65, -10.04, -10.15, -10.25]}, "agreement": "The functionals agree on the sign at 300 °C, where they differ by up to 0.95 eV, or 9% of its mean size.", "by_other_methods": {"about": "Enthalpy at 298 K, partly from measurement. The gases and the solid's free atoms are in each method, in Gaussians, with rev-vdW-DF2's vibrations. The atoms condense by their elements' measured enthalpies of sublimation (CRC Handbook, 2000), and a compound forms from its elements in rev-vdW-DF2. It has no spin–orbit coupling, whose lowering of a heavy atom would put deposition further downhill. No rate or simulation uses it. Against the tabulated enthalpies of 12 reductions of gaseous halides and oxides by H₂, the mean absolute error was 0.46 eV (20% of the mean size) in ωB97M-V, 0.55 (23%) in ωB97M(2) and 0.35 (15%) in CCSD(T). So ωB97M-V missed our pass mark (0.5 eV and 15%). On the 26 reactions by which the slabs' methods were checked, the mean absolute error was 0.72 eV (21% of the mean size) in ωB97M-V, 0.85 (25%) in ωB97M(2) and 0.32 (9.4%) in CCSD(T). On the 3 that burn ligands, the mean absolute error was 1.68 eV (2.7% of the mean size) in ωB97M-V, 1.68 (2.7%) in ωB97M(2) and 0.32 (2.1%) in CCSD(T) (on the 1 that gave a value). No scored case had Rh or Ir.", "enthalpy_at_25_°C_eV": {"CCSD(T)": -12.12, "ωB97M-V": -12.25, "ωB97M(2)": -11.31}}}, "doses": [{"dose": "RuOF4", "sum": "RuOF4(g) + 4/3 B* → Ru(s) + 4/3 BF3(g) + O*", "steps": [{"step": "RuOF4(g) → RuOF4*", "rev-vdW-DF2": [-4.61, 0.0, 3.8, 3.7, 3.7], "r²SCAN+rVV10": [-5.4, 0.0, 3.8, 3.7, 3.7], "optB88-vdW": [-4.69, 0.0, 3.8, 3.7, 3.7], "RPBE": [-2.98, 0.0, 3.8, 3.7, 3.7]}, {"step": "RuOF4* → RuOF3* + F*", "rev-vdW-DF2": [-0.41, 0.25, 10.8, 11.2, 11.5], "r²SCAN+rVV10": [-0.43, 0.31, 10.1, 10.7, 11.1], "optB88-vdW": [-0.43, 0.24, 10.8, 11.3, 11.6], "RPBE": [-0.56, 0.14, 11.9, 12.2, 12.4], "bonds_at_the_saddle": "Ru–F 2.35 Å", "log10_prefactor": 13.4}, {"step": "RuOF3* → RuOF2* + F*", "rev-vdW-DF2": [-0.27, 0.34, 9.0, 9.6, 10.0], "r²SCAN+rVV10": [-0.17, 0.49, 7.4, 8.3, 8.9], "optB88-vdW": [-0.21, 0.37, 8.7, 9.4, 9.8], "RPBE": [-0.17, 0.45, 7.8, 8.6, 9.2], "bonds_at_the_saddle": "Ru–F 2.12 Å", "log10_prefactor": 12.6}, {"step": "RuOF2* → RuOF* + F*", "rev-vdW-DF2": [-0.18, 0.21, 10.9, 11.3, 11.6], "r²SCAN+rVV10": [-0.16, 0.29, 10.1, 10.6, 11.0], "optB88-vdW": [-0.19, 0.21, 11.0, 11.4, 11.6], "RPBE": [-0.27, 0.13, 11.8, 12.0, 12.2], "bonds_at_the_saddle": "Ru–F 2.99 Å", "log10_prefactor": 13.2}, {"step": "RuOF* → RuO* + F*", "rev-vdW-DF2": [0.42, 0.83, 4.0, 5.5, 6.6], "r²SCAN+rVV10": [0.41, 0.77, 4.6, 6.0, 7.0], "optB88-vdW": [0.41, 0.82, 4.1, 5.6, 6.7], "RPBE": [0.38, 0.98, 2.4, 4.2, 5.5], "bonds_at_the_saddle": "Ru–F 3.05 Å", "log10_prefactor": 12.8}, {"step": "RuO* → Ru(s) + O*, as at a kink, with no saddle by assumption", "reaction_energy_eV": {"rev-vdW-DF2": -1.85, "r²SCAN+rVV10": -2.03, "optB88-vdW": -1.77, "RPBE": -1.39}}, {"step": "B* + F* → BF*", "times": "4/3", "rev-vdW-DF2": [-1.33, 0.65, 5.8, 7.0, 7.9], "r²SCAN+rVV10": [-1.19, 0.77, 4.6, 6.0, 7.0], "optB88-vdW": [-1.33, 0.66, 5.8, 7.0, 7.9], "RPBE": [-1.51, 0.58, 6.6, 7.6, 8.4], "bonds_at_the_saddle": "B–F 2.22 Å", "log10_prefactor": 12.8}, {"step": "BF* + F* → BF2*", "times": "4/3", "rev-vdW-DF2": [-0.15, 0.56, 6.9, 8.0, 8.7], "r²SCAN+rVV10": [-0.1, 0.64, 6.1, 7.3, 8.1], "optB88-vdW": [-0.19, 0.55, 7.1, 8.1, 8.8], "RPBE": [-0.24, 0.53, 7.3, 8.3, 9.0], "bonds_at_the_saddle": "F–B 2.12 Å", "log10_prefactor": 12.9}, {"step": "BF2* + F* → BF3*", "times": "4/3", "rev-vdW-DF2": [-0.52, 0.16, 10.4, 10.7, 10.9], "r²SCAN+rVV10": [-0.38, 0.19, 10.1, 10.5, 10.7], "optB88-vdW": [-0.56, 0.14, 10.5, 10.8, 11.0], "RPBE": [-0.88, 0.17, 10.3, 10.6, 10.8], "bonds_at_the_saddle": "B–F 2.25 Å", "log10_prefactor": 12.1}, {"step": "BF3* → BF3(g)", "times": "4/3", "rev-vdW-DF2": [0.2, 0.2, 12.9, 13.0, 13.1], "r²SCAN+rVV10": [0.32, 0.32, 11.6, 12.0, 12.2], "optB88-vdW": [0.27, 0.27, 12.1, 12.4, 12.6], "RPBE": [-0.11, 0.0, 13.0, 13.1, 13.1], "log10_prefactor": 14.8}]}, {"dose": "B2H6", "sum": "4/3 BH3(g) + O* → H2(g) + H2O(g) + 4/3 B*", "steps": [{"step": "BH3(g) → BH3*", "times": "4/3", "rev-vdW-DF2": [-3.0, 0.0, 0.8, 2.4, 3.6], "r²SCAN+rVV10": [-3.34, 0.0, 0.1, 1.9, 3.2], "optB88-vdW": [-2.76, 0.0, 1.4, 2.9, 4.0], "RPBE": [-2.37, 0.0, 1.3, 2.9, 4.0]}, {"step": "BH3* → BH2* + H*", "times": "4/3", "rev-vdW-DF2": [0.08, 0.31, 11.0, 11.5, 11.8], "r²SCAN+rVV10": [0.05, 0.28, 11.2, 11.7, 12.0], "optB88-vdW": [0.11, 0.32, 10.8, 11.3, 11.7], "RPBE": [0.12, 0.33, 10.7, 11.2, 11.6], "bonds_at_the_saddle": "B–H 2.18 Å", "log10_prefactor": 14.1}, {"step": "BH2* → BH* + H*", "times": "4/3", "rev-vdW-DF2": [-0.04, 0.19, 12.2, 12.5, 12.8], "r²SCAN+rVV10": [-0.01, 0.23, 11.8, 12.2, 12.5], "optB88-vdW": [-0.07, 0.14, 12.7, 12.9, 13.1], "RPBE": [-0.07, 0.12, 12.9, 13.1, 13.1], "bonds_at_the_saddle": "B–H 2.13 Å", "log10_prefactor": 14.2}, {"step": "BH* → B* + H*", "times": "4/3", "rev-vdW-DF2": [-0.09, 0.29, 10.3, 10.7, 11.1], "r²SCAN+rVV10": [-0.19, 0.2, 11.2, 11.5, 11.7], "optB88-vdW": [0.0, 0.36, 9.5, 10.1, 10.5], "RPBE": [0.02, 0.38, 9.3, 9.9, 10.4], "bonds_at_the_saddle": "B–H 1.97 Å", "log10_prefactor": 13.3}, {"step": "2 H* → H2*, with no saddle by assumption", "note": "Many starts of H2* fell apart as they relaxed on the learned potential PET-MAD, so the simulation lets it split and rejoin with no saddle, beside any path that has one. DFT didn't test that.", "reaction_energy_eV": {"rev-vdW-DF2": 0.71, "r²SCAN+rVV10": 0.77, "optB88-vdW": 0.67, "RPBE": 0.66}}, {"step": "H2* → H2(g)", "rev-vdW-DF2": [0.52, 0.52, 9.1, 9.9, 10.5], "r²SCAN+rVV10": [0.69, 0.69, 7.3, 8.5, 9.3], "optB88-vdW": [0.44, 0.44, 9.9, 10.6, 11.1], "RPBE": [0.28, 0.28, 11.6, 12.0, 12.3], "log10_prefactor": 14.5}, {"step": "H* + O* → OH*", "times": "2", "rev-vdW-DF2": [0.73, 1.64, -3.7, -0.7, 1.5], "r²SCAN+rVV10": [0.81, 1.77, -5.1, -1.8, 0.5], "optB88-vdW": [0.7, 1.64, -3.7, -0.7, 1.5], "RPBE": [0.67, 1.62, -3.5, -0.5, 1.6], "bonds_at_the_saddle": "O–H 1.33 Å", "log10_prefactor": 13.8}, {"step": "2 OH* → H2O* + O*", "rev-vdW-DF2": [-0.2, 0.33, 9.9, 10.3, 10.6], "r²SCAN+rVV10": [-0.18, 0.43, 8.9, 9.5, 10.0], "optB88-vdW": [-0.21, 0.33, 9.9, 10.4, 10.7], "RPBE": [-0.39, 0.18, 11.5, 11.7, 11.8], "bonds_at_the_saddle": "O–H 1.30 Å, H–O 1.16 Å", "log10_prefactor": 13.3}, {"step": "H2O* → H2O(g)", "rev-vdW-DF2": [0.61, 0.61, 9.0, 9.9, 10.6], "r²SCAN+rVV10": [0.74, 0.74, 7.6, 8.8, 9.6], "optB88-vdW": [0.61, 0.61, 9.0, 10.0, 10.6], "RPBE": [0.17, 0.17, 13.0, 13.1, 13.1], "log10_prefactor": 15.3}]}]}, "competing_reactions": {"fastest_steps_of_each_reactant_and_ligand": {"RuOF4*": [{"step": "RuOF4* → RuF4* + O*", "rev-vdW-DF2": [-0.75, 0.06, 12.2, 12.3, 12.3], "r²SCAN+rVV10": [-0.9, 0.02, 12.5, 12.6, 12.6], "optB88-vdW": [-0.83, 0.05, 12.3, 12.4, 12.4], "RPBE": [-0.64, 0.04, 12.3, 12.4, 12.5], "bonds_at_the_saddle": "Ru–O 2.46 Å", "log10_prefactor": 12.8}, {"step": "RuOF4* → RuOF3* + F*", "values": "as above"}, {"step": "RuOF4* + BH2* → RuOF3* + BH2F*", "rev-vdW-DF2": [-1.35, 0.61, 6.8, 8.0, 8.8], "r²SCAN+rVV10": [-1.31, 0.76, 5.2, 6.7, 7.7], "optB88-vdW": [-1.33, 0.59, 7.0, 8.1, 8.9], "RPBE": [-1.66, 0.55, 7.4, 8.4, 9.2], "bonds_at_the_saddle": "Ru–F 2.30 Å, F–B 2.14 Å", "log10_prefactor": 13.3}, {"step": "RuOF4* → RuOF4(g)", "rev-vdW-DF2": [4.61, 4.61, -31.1, -22.7, -16.8], "r²SCAN+rVV10": [5.4, 5.4, -39.6, -29.7, -22.7], "optB88-vdW": [4.69, 4.69, -32.0, -23.4, -17.4], "RPBE": [2.98, 2.98, -13.8, -8.4, -4.6], "log10_prefactor": 17.8}], "BH3*": [{"step": "BH3* → BH2* + H*", "values": "as above"}, {"step": "BH3* + F* → BH2* + HF*", "rev-vdW-DF2": [0.87, 1.08, 2.5, 4.4, 5.7], "r²SCAN+rVV10": [1.0, 1.21, 1.1, 3.2, 4.7], "optB88-vdW": [0.9, 1.13, 2.0, 3.9, 5.3], "RPBE": [0.69, 1.05, 2.9, 4.7, 6.0], "bonds_at_the_saddle": "B–H 1.69 Å, H–F 1.27 Å", "log10_prefactor": 13.9}, {"step": "BH3* → BH3(g)", "rev-vdW-DF2": [3.0, 3.0, -15.0, -9.5, -5.6], "r²SCAN+rVV10": [3.34, 3.34, -18.6, -12.4, -8.1], "optB88-vdW": [2.76, 2.76, -12.5, -7.4, -3.8], "RPBE": [2.37, 2.37, -8.3, -3.9, -0.8], "log10_prefactor": 16.9}]}, "the_precursor_alone": {"about": "One dose and purge of the precursor on the clean face at 400 °C, in rev-vdW-DF2's simulation.", "gases_given_off_less_taken_up_per_nm2": {"RuOF4(g)": -13, "RuF4(g)": 11, "RuOF3(g)": 1.0, "O2(g)": 0.063}, "left_on_each_nm2": {"O*": 12, "F*": 4.1}, "doubt": "For its gases to leave at 400 °C, the model's crowding has to weaken their binding: RuF4's by at least 1.4 eV and RuOF3's by at least 1.8 eV. On a real face they may stay, or react in another way.", "one_of_its_routes": "RuOF4(g) → RuF4(g) + O*", "steps": [{"step": "RuOF4(g) → RuOF4*", "values": "as above"}, {"step": "RuOF4* → RuF4* + O*", "values": "as above"}, {"step": "RuF4* → RuF4(g)", "rev-vdW-DF2": [4.07, 4.07, -24.4, -17.0, -11.8], "r²SCAN+rVV10": [4.28, 4.28, -26.6, -18.8, -13.4], "optB88-vdW": [4.19, 4.19, -25.6, -18.0, -12.7], "RPBE": [2.42, 2.42, -6.8, -2.5, 0.6], "log10_prefactor": 18.8}]}, "by_thermodynamics": {"about": "Each reactant's most favourable overall reaction by itself or with the film, whatever its rate, among the calculated solids and this network's gases, by rev-vdW-DF2's free energy at 300 °C.", "RuOF4": {"reaction": "1/2 Ru(s) + RuOF4(g) → 1/2 RuO2(s) + RuF4(g)", "electronic energy, and free energy at 200, 300 and 400 °C with each gas at 1 bar, in eV": {"rev-vdW-DF2": [0.01, -0.09, -0.11, -0.13], "r²SCAN+rVV10": [-0.68, -0.78, -0.8, -0.82], "optB88-vdW": [-0.16, -0.26, -0.28, -0.3], "RPBE": [0.09, -0.01, -0.03, -0.05]}, "agreement": "The functionals agree on the sign at 300 °C, where they differ by up to 0.77 eV, or 252% of its mean size."}, "B2H6": {"reaction": "2 Ru(s) + B2H6(g) → 2 RuB(s) + 3 H2(g)", "electronic energy, and free energy at 200, 300 and 400 °C with each gas at 1 bar, in eV": {"rev-vdW-DF2": [-1.41, -2.73, -2.93, -3.14], "r²SCAN+rVV10": [-1.36, -2.68, -2.88, -3.09], "optB88-vdW": [-1.14, -2.46, -2.66, -2.87], "RPBE": [-1.03, -2.35, -2.55, -2.76]}, "agreement": "The functionals agree on the sign at 300 °C, where they differ by up to 0.38 eV, or 14% of its mean size."}}, "decomposition_in_the_gas": {"method": "Single points in Gaussian bases in our DFT code, on PBE0-D3(BJ) structures, for the single steps that a search with the learned potential OrbMol-v2 found likeliest. Saddles have transition-state theory's rates, and bonds that break without one a ceiling, from rejoining at every collision. The rates are for 10 Pa of the vapour in 100 Pa of N2, and are forward ones alone, so less is lost where the products rejoin. Surfaces, chains and routes of several steps aren't counted, and can be far faster. Against 5 measured rates of silanes' and aluminium alkyls' eliminations at high pressure, the rates were off by a mean factor of 18.1 in ωB97M-V, 19.8 in PBE0-D3(BJ) and 86.0 in r²SCAN-D4. As free-energy barriers, in ωB97M-V, 8 differences between them of over 0.2 eV (0.68 on average) were 29% off, and 100% had the right sign. So ωB97M-V missed our pass mark (tenfold, with differences under 50% off and 85% right in sign). No transition metal's rate was checked, nor the slowing at low pressure. These rates aren't in the simulation.", "RuOF4": {"fastest_at_400_°C": "RuOF4 → RuOF3 + F", "log10 of a ceiling on the calculated channels' forward rate per second at 200, 300 and 400 °C": {"ωB97M-V": [-12.8, -8.1, -4.8], "PBE0-D3(BJ)": [-13.3, -8.5, -5.2], "r²SCAN-D4": [-17.9, -12.1, -8.2], "ωB97M(2)": [-15.1, -9.9, -6.4], "CCSD(T)": [-14.0, -9.0, -5.7]}}, "B2H6": {"fastest_at_400_°C": "BH3 → BH + H2", "doubts": ["These are the rates of the route through single BH3 alone, and neither the vapour's rate nor a ceiling on it: at 300 °C it's mostly oligomers, which may decompose far faster by themselves.", "The splitting of B2H6 isn't counted as decomposition. In ωB97M-V, under 0.1% of the formula units in 10 Pa are single BH3 at 100 °C, and 12.3% at 400 °C. The total lacks their reactions with each other, and the oligomers' own channels."], "log10 of the calculated channels' forward rate per second at 200, 300 and 400 °C": {"ωB97M-V": [-31.9, -23.5, -17.6], "PBE0-D3(BJ)": [-34.6, -25.7, -19.4], "r²SCAN-D4": [-33.9, -25.1, -19.0], "ωB97M(2)": [-32.9, -24.3, -18.2], "CCSD(T)": [-30.6, -22.4, -16.6]}}}}, "simulated_growth": {"about": "Simulated every 25 °C. Growth is the metal's atoms a nm² in the last cycle, and counts from 0.15. It's unlimited, as in chemical vapour deposition, if it's over 30 or if a dose of the precursor by itself still deposits over a quarter as much after 200 to 1,900 s of it, on the shared steps, which lack any traps or routes that this cycle's add. That deposit may then still be changing, by tenfold or more. What one reactant deposits otherwise is named at about that share, and etching is a net loss of the metal. Such rates assume an endless supply of gas. Self-limited growth needn't be saturated, since the cycle may clear the residues that stop a reactant by itself. A window is where growth is self-limited, the metal's share of the deposit is within 9 at.% of the film's, the precursor doesn't go on depositing with its residues, and no foreign solid is named. One is named only if it's favoured at the end of every dose (in unlimited growth, of the precursor's), among the elements and the incomplete set of compounds, nearly all binary, that were calculated. The face also has to hold over one atom a nm² of each of its foreign elements, even if only in whole ligands, so a solid may be favoured within a window too. Of several, the one that gains most for each of its atoms is named, though another may be more stable. All four functionals put every checked deposition from a halide, a carbonyl or RuO4 too far uphill, by about half of its enthalpy's mean size, so a lack of growth, or etching, may be false even where they agree.", "doubt": "RuF4 (which is assumed to be as volatile as RhF4) or RuOF3 (which is assumed to be as volatile as MoOF3) leaves as fast as its vapour pressure in the model allows at 100 °C in rev-vdW-DF2; 175 to 200 °C in r²SCAN+rVV10; 150 to 175 °C in optB88-vdW. That rate is an upper bound, and the pressure can be several powers of ten off, so any etching, onset or end of growth there is unsure. At 350 °C in rev-vdW-DF2; 150 °C in optB88-vdW the cycles don't settle, but swing, and their mean is given. Such swings need the model's uniform layer, and may not be real.", "rev-vdW-DF2": {"outcomes": {"50 to 200 °C": "no growth of Ru, with solid B2O3 favoured", "225 to 300 °C": "no growth of Ru, with solid B6O favoured", "325 °C": "no growth of Ru, with solid B2O3 favoured", "350 to 425 °C": "self-limited growth, with solid RuO2 favoured", "450 to 650 °C": "self-limited growth, with solid B2O3 favoured"}, "°C": [100, 150, 200, 250, 300, 350, 400], "Ru in a cycle": [0, 0, 0, 0, 0, 8.2], "Ru from the precursor alone": [0, 0, 0, 0, 0, 0, 0], "where_the_layer_swings_from_cycle_to_cycle_so_that_the_last_ones'_mean_is_given": "350 °C", "at_325_°C_where_the_cycles_give_no_growth": {"left_on_each_nm2": {"B*": 25, "O*": 15}}}, "r²SCAN+rVV10": {"outcomes": {"50 to 150 °C": "no growth of Ru, with solid B2O3 favoured", "175 °C": "self-limited growth, with solid B2O3 favoured", "200 °C": "no growth of Ru, with solid RuO2 favoured", "225 to 250 °C": "no growth of Ru, with solid B2O3 favoured", "275 °C": "no growth of Ru, with solid B6O favoured", "300 to 325 °C": "no growth of Ru, with solid B2O3 favoured", "350 to 525 °C": "no growth of Ru, with solid B6O favoured", "550 to 650 °C": "self-limited growth, with solid B2O3 favoured"}, "°C": [100, 150, 200, 250, 300, 350, 400], "Ru in a cycle": [0, 0.014, 0, 0, 0, 0, 0], "Ru from the precursor alone": [0, 0, 0, 0, 0, 0, 0], "earlier_cycles_that_did_grow_where_the_last_doesn't,_if_ten_or_more": {"200 °C": 16}, "where_the_layer_swings_from_cycle_to_cycle_so_that_the_last_ones'_mean_is_given": "500 and 550 °C", "at_150_°C_where_the_cycles_give_no_growth": {"most_limiting_step": "None was found within a few cycles, but making RuOF3* → RuOF3(g) ten times faster both ways helps later. Over the last 20 of 200 more cycles the mean growth is 0.04 with that haste, and 0.023 without. No other step was followed so long."}}, "optB88-vdW": {"outcomes": {"50 to 150 °C": "no growth of Ru, with solid B2O3 favoured", "175 °C": "no growth of Ru, with solid RuO2 favoured", "200 to 250 °C": "no growth of Ru, with solid B2O3 favoured", "275 to 325 °C": "no growth of Ru, with solid B6O favoured", "350 °C": "no growth of Ru, with solid B2O3 favoured", "375 °C": "no growth of Ru, with solid B6O favoured", "400 to 425 °C": "no growth of Ru, with solid B2O3 favoured", "450 to 650 °C": "self-limited growth, with solid B2O3 favoured"}, "°C": [100, 150, 200, 250, 300, 350, 400], "Ru in a cycle": [0, 0.15, 0, 0, 0, 0, 0], "Ru from the precursor alone": [0, 0, 0, 0, 0, 0, 0], "earlier_cycles_that_did_grow_where_the_last_doesn't,_if_ten_or_more": {"175 °C": 11}, "where_the_layer_swings_from_cycle_to_cycle_so_that_the_last_ones'_mean_is_given": "150, 325 to 350 and 425 to 450 °C", "at_400_°C_where_the_cycles_give_no_growth": {"left_on_each_nm2": {"B*": 25, "O*": 15}, "most_limiting_step": "H* + O* → OH*, in the dose and purge of B2H6. Its barrier on the bare face is 1.64 eV. Made ten times faster both ways, it raises the growth a few cycles later from -8.1e-06 to 9, the most of 30 tried that pile up no residue. Over the last 20 of 200 more cycles the mean growth is 9 with that haste, and -8.3e-06 without."}}, "RPBE": {"outcomes": {"50 to 300 °C": "no growth of Ru, with solid B2O3 favoured", "325 to 400 °C": "self-limited growth", "425 °C": "self-limited growth, with solid B2O3 favoured", "450 to 650 °C": "etching, with solid B2O3 favoured"}, "°C": [100, 150, 200, 250, 300, 350, 400], "Ru in a cycle": [0, 0, 0, 0, -0.013, 2.7, 4.2], "Ru from the precursor alone": [0, 0, 0, 0, 0, -0.017, -1.6], "at_300_°C_where_the_cycles_give_no_growth": {"left_on_each_nm2": {"B*": 24, "O*": 14}, "most_limiting_step": "H* + O* → OH*, in the dose and purge of B2H6. Its barrier on the bare face is 1.62 eV. Made ten times faster both ways, it raises the growth a few cycles later from -0.013 to 1.2, the most of 21 tried that pile up no residue. Over the last 20 of 200 more cycles the mean growth is 1.2 with that haste, and -0.013 without."}}, "rev-vdW-DF2, if every adsorbate crowds every other": {"50 to 75 °C": "no growth of Ru, with solid B favoured", "100 °C": "no growth of Ru, with solid Ru2B3 favoured", "125 to 150 °C": "no growth of Ru, with solid B2O3 favoured", "175 to 225 °C": "no growth of Ru, with solid RuO2 favoured", "250 to 400 °C": "no growth of Ru, with solid B2O3 favoured", "425 °C": "no growth of Ru, with solid RuB2 favoured", "450 °C": "no growth of Ru, with solid Ru2B3 favoured", "475 to 575 °C": "no growth of Ru, with solid RuB2 favoured", "600 to 650 °C": "no growth of Ru, with solid B favoured"}, "rev-vdW-DF2, if a metal atom can join or leave the film with one halogen, as at a kink": {"50 to 200 °C": "no growth of Ru, with solid B2O3 favoured", "225 to 300 °C": "no growth of Ru, with solid B6O favoured", "325 °C": "no growth of Ru, with solid B2O3 favoured", "350 to 425 °C": "self-limited growth, with solid RuO2 favoured", "450 to 525 °C": "self-limited growth, with solid B2O3 favoured", "550 to 650 °C": "etching, with solid B2O3 favoured"}}, "one_simulated_cycle": {"about": "Cycle 10 of rev-vdW-DF2's simulation at 375 °C, on each nm². Only the largest amounts are given.", "doses": [{"dose": "RuOF4", "gases_given_off_less_taken_up": {"RuOF4(g)": -48, "RuOF3(g)": 36, "BF3(g)": 17, "RuF4(g)": 7.0, "RuO4(g)": 0.96, "O2(g)": 0.028}, "left_after_its_purge": {"O*": 14, "BO*": 7.5, "F*": 1.6}}, {"dose": "B2H6", "gases_given_off_less_taken_up": {"H2(g)": 19, "BH3(g)": -17, "H2O(g)": 7.3, "HF(g)": 0.64, "B2H6(g)": -0.48, "BF3(g)": 0.33, "BH2OH(g)": 0.016}, "left_after_its_purge": {"B*": 25, "O*": 14}}]}, "simulated_window_up_to_400_°C": {"rev-vdW-DF2": "none", "r²SCAN+rVV10": "none", "optB88-vdW": "none", "RPBE": "325 to 400 °C", "agreement": "The functionals disagree on whether there is one.", "rev-vdW-DF2, if every adsorbate crowds every other": "none", "rev-vdW-DF2, if the steps whose tops weren't found have no barrier": "none", "rev-vdW-DF2, if a metal atom can join or leave the film with one halogen, as at a kink": "none", "self-limited growth, without the window's other conditions": {"rev-vdW-DF2": "350 to 400 °C", "r²SCAN+rVV10": "175 °C", "optB88-vdW": "none", "RPBE": "325 to 400 °C"}}}